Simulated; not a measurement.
{"material": "amorphous SiO₂/largely crystalline HfO₂ with an oxide layer of Zr, at 3.6×10¹⁴ cations/cm²", "family": "thinner and thicker dipole layers between amorphous silica and largely crystalline hafnia", "design": {"dopant": "Zr", "codopant": null, "share": 50, "cations": 4}, "added_cations_1e14_per_cm2": {"Zr": 3.63}, "method": "Learned potentials made this structure. NEP89 quenched the two films, and PET-MAD relaxed them, and then, with every mass set to 25 u, melted the middle of the stack at 5000 K, held it at 3200 K for 4.5 ps, cooled it to 1400 K in 9 ps and then to 100 K, and relaxed it. r²SCAN at 500 eV (PAW, Γ point, dipole correction) then relaxed it for up to 12 steps, towards 0.12 eV/Å. Atoms tagged 0 stayed where the potentials put them, and those tagged 2 moved as one body. The undoped stacks' and crystalline oxides' values were calculated beforehand in the DFT code, with the same PAW files. A threshold shift is the vacuum step of a blank, which is the same stack with a layer of HfO₂, less this stack's. The blank's layer has as many cations as this one. What HSE06 adds to the blank is taken from a blank with eight. No cell was tested for whether bonds still join the silica to the hafnia.", "check_against_measurements": "At this dose the method failed its check. With La, Al and Y, mean shifts from the blank were 0.165 V off, where predicting no shift gives 0.166, though the three came out in the measured order. From the stack with no layer, which wasn't the check's zero, they were 0.05 V off. The measured values were interpolated or scaled from other doses, and the other elements and quantities are unchecked at this one. No measured shift was compared for Zr.", "limits": "There is no silicon channel, gate metal or fixed charge, and the layer was put at the interface by hand. The potentials have no explicit long-range electrostatics. PET-MAD's energies favour large dipoles more than r²SCAN's do, so it probably exaggerates differences between layers. The slab's free faces can set its gap. The melt's height is fixed by an assumed volume for each oxide, which the added thickness mostly repeats.", "note": "This is one small glass. Its step scatters from glass to glass by 0.6 to 1.2 V, depending on the layer, so only the mean of many is a prediction. A state's shares are as the DFT code divides it among the atoms, and another division would give other shares.", "zero_of_the_shifts": "The blank only adds HfO₂ to HfO₂, which should shift nothing, yet its vacuum step lies 0.21 ± 0.05 V from that of the stack with no layer, for an unknown cause. So the zero of these shifts is unsure by about that much, and those from the blank were mostly more negative than the measured ones. This layer's mean shift is negative from the blank and positive from the stack with no layer, so the calculation doesn't show which way it moves a threshold.", "threshold_shift_of_all_cells_V": {"mean": -0.005, "standard_error": 0.066, "cells": 126, "mean_from_the_stack_with_no_layer": 0.207}, "r2SCAN": {"vacuum_step_hafnia_less_silica_eV": -1.017, "slab_gap_eV": 4.073, "highest_filled_state_shares": {"O": 0.96, "Si": 0.0, "Hf": 0.04, "Zr": 0.0}, "lowest_empty_state_shares": {"O": 0.44, "Si": 0.0, "Hf": 0.53, "Zr": 0.03}, "threshold_shift_V": -0.354, "largest_force_left_eV_per_angstrom": 0.11, "dopants": {"Zr": {"effective_coordination_number": 4.88, "oxygen_bond_angstrom": 2.069, "share_of_its_oxygens_on_Si": 0.44, "share_of_its_oxygens_on_Hf": 0.5}}, "Si_O_Si_bridges": 40, "oxygens_on_one_Si": 16, "O_O_bonds": 0}, "structure_from_the_learned_potentials": {"cell_angstrom": [10.5, 10.5, 28.0], "elements": "O O O O O O O O O Si O O Si Si O Si Si Si O O O O O O O Si O O O O O Si O O O O O O O O O O Si Si Si O Si O O O Si O O O Si Si O O Si Si Si O Si O Si Si O O Si O Si Si O Hf O O O O O O O Hf Hf O O O Hf Hf O Hf O O O Hf Hf O Hf O O O Hf O O O O O O Hf O O O O Hf O O Hf O Hf Hf O O O O Hf O Hf O O O O O Hf O Hf Hf O Hf Hf O Hf O Hf O O O O Zr O Zr Zr O O O O O Zr", "tags": "100100010010101110101101110110001101111000110010000000101110111110110000222121121221112121122211111112121211212221111122122112111222221221222122111111111111", "positions_angstrom": [[1.409, 2.891, 10.603], [7.977, 2.748, 7.068], [0.426, 9.484, 7.65], [9.52, 2.719, 11.647], [2.584, 2.646, 5.94], [4.185, 0.449, 6.401], [9.515, 9.741, 5.463], [1.629, 5.904, 10.061], [2.039, 4.202, 7.967], [7.746, 1.691, 8.263], [2.478, 3.541, 14.544], [6.371, 1.012, 7.806], [1.897, 1.56, 9.684], [0.568, 9.525, 6.024], [6.758, 8.883, 18.595], [5.231, 4.747, 9.847], [1.474, 7.066, 11.191], [9.56, 9.828, 8.438], [5.641, 0.406, 10.329], [1.297, 8.131, 5.526], [8.398, 6.053, 10.389], [3.223, 1.1, 10.417], [8.597, 4.931, 5.826], [10.365, 9.771, 12.324], [7.673, 2.176, 9.835], [0.544, 3.034, 12.015], [0.085, 3.268, 6.438], [0.75, 4.482, 12.855], [5.344, 5.636, 11.206], [8.351, 9.051, 7.682], [9.152, 0.88, 8.268], [5.559, 10.349, 7.059], [4.78, 1.517, 12.412], [10.474, 7.128, 11.748], [2.138, 6.81, 7.702], [0.723, 0.535, 10.104], [9.687, 9.149, 9.931], [7.089, 3.362, 12.227], [0.942, 1.971, 13.209], [9.245, 4.48, 8.41], [2.243, 1.184, 8.093], [7.773, 6.522, 7.777], [1.352, 4.74, 14.362], [3.443, 10.137, 15.447], [9.147, 3.828, 6.902], [1.614, 5.299, 5.644], [4.68, 1.64, 10.794], [8.038, 7.598, 5.441], [1.598, 0.23, 5.691], [6.657, 4.666, 9.037], [1.607, 3.85, 6.448], [4.051, 5.562, 8.96], [10.165, 6.702, 6.806], [6.602, 9.758, 5.92], [7.975, 2.239, 11.453], [1.216, 6.734, 6.367], [4.19, 1.927, 17.683], [2.015, 7.305, 16.842], [5.61, 9.32, 9.883], [2.69, 1.112, 6.523], [1.9, 7.642, 15.269], [2.671, 6.872, 12.258], [0.508, 9.652, 10.867], [7.053, 8.693, 10.298], [1.779, 2.045, 14.601], [8.066, 5.465, 8.958], [4.84, 3.157, 10.189], [7.632, 0.8, 12.195], [8.619, 6.443, 6.405], [5.19, 9.317, 8.291], [2.451, 5.576, 8.715], [8.099, 9.102, 6.07], [5.671, 3.918, 20.742], [4.201, 7.418, 22.129], [2.906, 2.171, 22.504], [7.057, 5.696, 19.024], [5.348, 9.168, 22.555], [7.817, 3.366, 15.84], [9.992, 0.304, 17.531], [8.2, 3.919, 20.552], [5.652, 8.523, 13.438], [6.788, 5.668, 21.033], [1.537, 2.171, 21.029], [5.129, 7.289, 16.181], [0.39, 4.686, 15.662], [7.302, 6.148, 16.645], [1.538, 9.17, 21.027], [6.801, 7.243, 14.722], [0.099, 2.168, 22.556], [0.935, 3.955, 17.544], [1.574, 2.381, 18.804], [2.906, 9.173, 22.502], [2.904, 5.674, 22.503], [4.201, 0.418, 22.132], [4.179, 3.637, 18.632], [6.425, 1.842, 14.474], [4.126, 5.483, 15.932], [4.559, 8.488, 10.783], [9.499, 3.342, 17.782], [6.269, 3.188, 18.211], [9.545, 9.277, 14.07], [2.951, 7.42, 20.545], [3.045, 8.687, 14.778], [5.346, 5.667, 22.555], [0.912, 2.025, 16.048], [8.155, 5.671, 22.508], [7.538, 0.898, 17.042], [9.18, 1.828, 16.229], [0.421, 3.92, 20.743], [2.309, 6.097, 14.678], [0.422, 7.42, 20.742], [0.099, 9.17, 22.555], [9.452, 7.419, 22.135], [2.874, 4.221, 17.139], [5.217, 3.837, 15.723], [6.046, 7.054, 17.993], [4.637, 5.564, 18.026], [4.598, 7.16, 12.234], [4.2, 3.917, 22.133], [8.201, 0.42, 20.55], [9.531, 7.948, 17.832], [8.157, 2.172, 22.51], [8.202, 7.418, 20.55], [1.412, 0.52, 18.057], [1.006, 5.514, 18.825], [6.788, 2.17, 21.035], [1.411, 9.238, 18.963], [7.956, 8.791, 15.656], [9.3, 0.598, 14.736], [2.951, 0.42, 20.546], [5.673, 0.42, 20.743], [9.454, 0.418, 22.133], [0.422, 0.42, 20.739], [1.536, 5.671, 21.029], [0.768, 7.46, 18.393], [5.348, 2.169, 22.559], [6.789, 9.169, 21.032], [7.771, 4.392, 17.679], [5.675, 7.419, 20.742], [9.451, 3.919, 22.136], [8.157, 9.172, 22.508], [8.308, 9.487, 17.491], [2.948, 3.92, 20.548], [0.098, 5.67, 22.557], [7.747, 5.636, 14.056], [8.162, 8.138, 13.174], [8.593, 7.78, 11.226], [5.173, 5.815, 14.052], [6.031, 0.309, 13.309], [6.618, 4.059, 14.032], [1.694, 8.61, 10.617], [2.792, 0.82, 14.531], [2.668, 10.212, 16.841], [5.021, 10.496, 15.483], [0.446, 8.153, 14.87], [5.804, 1.885, 16.454]]}, "structure_after_r2SCAN": {"cell_angstrom": [10.5, 10.5, 28.0], "elements": "O O O O O O O O O Si O O Si Si O Si Si Si O O O O O O O Si O O O O O Si O O O O O O O O O O Si Si Si O Si O O O Si O O O Si Si O O Si Si Si O Si O Si Si O O Si O Si Si O Hf O O O O O O O Hf Hf O O O Hf Hf O Hf O O O Hf Hf O Hf O O O Hf O O O O O O Hf O O O O Hf O O Hf O Hf Hf O O O O Hf O Hf O O O O O Hf O Hf Hf O Hf Hf O Hf O Hf O O O O Zr O Zr Zr O O O O O Zr", "tags": "100100010010101110101101110110001101111000110010000000101110111110110000222121121221112121122211111112121211212221111122122112111222221221222122111111111111", "positions_angstrom": [[1.637, 2.922, 10.479], [7.977, 2.748, 7.068], [0.426, 9.484, 7.65], [9.721, 2.914, 11.432], [2.584, 2.646, 5.94], [4.185, 0.449, 6.401], [9.515, 9.741, 5.463], [1.607, 5.851, 10.052], [2.039, 4.202, 7.967], [7.746, 1.691, 8.263], [2.856, 3.411, 14.22], [6.371, 1.012, 7.806], [2.015, 1.536, 9.664], [0.568, 9.525, 6.024], [7.298, 8.909, 18.397], [5.228, 4.742, 9.828], [1.51, 7.092, 11.095], [9.56, 9.828, 8.438], [5.75, 0.335, 10.455], [1.297, 8.131, 5.526], [8.44, 6.002, 10.395], [3.342, 1.008, 10.374], [8.597, 4.931, 5.826], [10.848, 9.814, 12.317], [7.696, 2.265, 9.771], [0.749, 3.119, 11.852], [0.085, 3.268, 6.438], [1.079, 4.535, 12.671], [5.322, 5.609, 11.201], [8.351, 9.051, 7.682], [9.152, 0.88, 8.268], [5.559, 10.349, 7.059], [4.953, 1.663, 12.362], [10.523, 7.211, 11.7], [2.138, 6.81, 7.702], [0.794, 0.571, 10.061], [9.704, 9.216, 9.964], [7.294, 3.489, 12.061], [1.079, 2.022, 13.025], [9.245, 4.48, 8.41], [2.243, 1.184, 8.093], [7.773, 6.522, 7.777], [1.791, 4.666, 14.139], [3.775, 10.073, 15.026], [9.147, 3.828, 6.902], [1.614, 5.299, 5.644], [4.758, 1.648, 10.766], [8.038, 7.598, 5.441], [1.598, 0.23, 5.691], [6.657, 4.666, 9.037], [1.607, 3.85, 6.448], [4.051, 5.562, 8.96], [10.165, 6.702, 6.806], [6.602, 9.758, 5.92], [8.194, 2.37, 11.319], [1.216, 6.734, 6.367], [4.618, 1.895, 17.365], [2.602, 7.212, 16.544], [5.643, 9.274, 9.866], [2.69, 1.112, 6.523], [2.33, 7.539, 14.979], [2.701, 6.978, 12.162], [0.643, 9.654, 10.772], [7.082, 8.624, 10.212], [2.086, 1.96, 14.299], [8.066, 5.465, 8.958], [4.852, 3.135, 10.091], [7.974, 0.91, 12.012], [8.619, 6.443, 6.405], [5.19, 9.317, 8.291], [2.451, 5.576, 8.715], [8.099, 9.102, 6.07], [6.284, 3.885, 20.398], [4.814, 7.385, 21.785], [3.519, 2.138, 22.16], [7.652, 5.716, 18.68], [5.961, 9.135, 22.211], [8.332, 3.44, 15.436], [10.45, 0.372, 17.336], [8.814, 3.886, 20.208], [5.901, 8.581, 13.183], [7.401, 5.635, 20.689], [2.15, 2.138, 20.686], [5.529, 7.461, 16.073], [0.853, 4.631, 15.448], [7.617, 6.142, 16.285], [2.151, 9.137, 20.683], [7.103, 7.419, 14.5], [0.712, 2.135, 22.212], [1.414, 3.925, 17.322], [2.089, 2.347, 18.499], [3.52, 9.14, 22.158], [3.518, 5.641, 22.159], [4.814, 0.385, 21.788], [4.712, 3.615, 18.32], [6.787, 1.894, 14.205], [4.552, 5.608, 15.819], [4.571, 8.443, 10.722], [9.945, 3.381, 17.478], [6.759, 3.188, 17.854], [9.955, 9.226, 13.96], [3.564, 7.387, 20.201], [3.456, 8.568, 14.389], [5.959, 5.634, 22.211], [1.365, 1.967, 15.815], [8.768, 5.638, 22.165], [7.976, 0.928, 16.746], [9.624, 1.861, 15.97], [1.034, 3.887, 20.399], [2.772, 5.992, 14.436], [1.035, 7.387, 20.398], [0.712, 9.137, 22.211], [10.065, 7.386, 21.791], [3.354, 4.242, 16.897], [5.649, 3.916, 15.544], [6.525, 7.098, 17.798], [5.138, 5.594, 17.864], [4.656, 7.186, 12.223], [4.813, 3.884, 21.789], [8.814, 0.386, 20.206], [10.063, 7.995, 17.53], [8.77, 2.138, 22.166], [8.816, 7.385, 20.207], [1.898, 0.505, 17.725], [1.521, 5.518, 18.526], [7.402, 2.137, 20.691], [1.98, 9.21, 18.621], [8.367, 8.797, 15.533], [9.779, 0.545, 14.576], [3.564, 0.387, 20.202], [6.286, 0.387, 20.399], [10.067, 0.385, 21.789], [1.035, 0.386, 20.395], [2.149, 5.638, 20.685], [1.288, 7.454, 18.071], [5.961, 2.136, 22.215], [7.402, 9.136, 20.688], [8.218, 4.429, 17.286], [6.288, 7.386, 20.398], [10.064, 3.886, 21.792], [8.77, 9.139, 22.164], [8.82, 9.553, 17.304], [3.562, 3.887, 20.204], [0.711, 5.637, 22.213], [8.024, 5.893, 13.617], [8.374, 8.475, 13.032], [8.625, 7.757, 11.168], [5.489, 5.952, 13.956], [6.315, 0.367, 12.999], [6.992, 4.223, 13.858], [1.717, 8.549, 10.338], [2.968, 0.644, 14.096], [3.04, 10.12, 16.436], [5.32, 10.546, 15.056], [0.846, 8.013, 14.711], [6.216, 1.873, 16.134]]}, "run_times": ["melt and quench of 2 cells with the learned potential PET-MAD, 64 runs (156 atoms): 1,876 to 5,556 s each on 4 vCPUs (AMD EPYC, Intel Xeon).", "r²SCAN relaxation, 128 runs (156 atoms): 100 to 693 s each on 16 vCPUs (AMD EPYC, Intel Xeon).", "HSE06 single point, 4 runs (156 atoms): 367 to 879 s each on 16 vCPUs (AMD EPYC, Intel Xeon)."]}